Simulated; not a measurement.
{"reaction": "AlH3(PMe3) → AlH3 + PMe3", "what": "Loss of PMe3 from trihydrido(trimethylphosphine)aluminium as a neutral molecule, in the gas", "ligands": {"PMe3": "trimethylphosphine"}, "about": "Each species is calculated as one uncharged molecule in vacuum, in its lowest form found, whatever its form in a real solid, liquid or vapour. Molecules are chosen to fill series, and some have never been made.", "series": ["Loss of PMe3 from MH3(PMe3) as a neutral molecule, in the gas", "Loss of L from AlH3L as a neutral molecule, in the gas", "Loss of PMe3 from Al(PMe3)Z3 as a neutral molecule, in the gas"], "method": {"program": "The DFT code, in Gaussian basis sets, with all electrons and scalar relativity (X2C).", "structures": "Shapes, conformers and spins were searched with the learned potential OrbMol-v2. The lowest few of each spin were then relaxed in PBE0-D3(BJ), which also gave the harmonic vibrations. That used x2c-TZVPPall on C and H, and the energies' basis on other atoms.", "energies": "Single points on those structures, each with a search for lower electronic states, in x2c-TZVPPall (quadruple zeta from K on) with added diffuse functions, and with no counterpoise correction. Open shells are unrestricted, and so is a singlet where that lowers it. Each species has the spin that is lowest in ωB97M-V, which is the main method. ωB97M(2) is a double hybrid.", "CCSD(T)": "On restricted Hartree–Fock orbitals, in x2c-TZVPPall, plus MP2's change on going to x2c-QZVPPall with added diffuse functions. Hf to Hg instead have cc-pwCVTZ-PP and cc-pwCVQZ-PP, with core potentials. The valence is correlated, with any shells just under it, and the rest is frozen. It isn't extrapolated to a complete basis.", "thermal_terms": "An ideal gas at 1 bar, of rigid rotors with PBE0-D3(BJ)'s unscaled harmonic vibrations. The entropy of modes under about 100 cm⁻¹ is damped by Grimme's formula. Only one conformer counts, so entropies and free energies of floppy molecules are rough. All the methods share these terms, and the spin–orbit shift.", "charges_and_bond_orders": "Intrinsic charges and spin populations come from the DFT code's own form of intrinsic atomic orbitals, and bond orders are Wiberg–Mayer indices in similar orbitals.", "spin_orbit_coupling": "Only degenerate radicals' first-order lowering is counted, from their PBE0 orbitals, or for a free atom from the DFT code's built-in PBE atom."}, "check_against_measurements": "On 25 measured binding enthalpies of neutral ligands (mostly CO on transition metals, and amines and ethers on group 13), ωB97M-V is off by a mean of 13 kJ/mol (12%), and misses the marks that were set beforehand. Its changes between like molecules are 52% off, and 23 of the 27 clear ones have the right sign. The other methods' mean errors are PBE0-D3(BJ) 14% (a miss), r²SCAN-D4 17% (a miss), ωB97M(2) 27% (a miss), CCSD(T) 9.9% on 18. CCSD(T)'s leaves out 2 cases with a free Cu atom or opposed spins, withheld by a rule made after this check showed that such values can be far off.", "check_of_the_search": "Of 139 random reactions that were searched again, with 2.5 times the effort and other random starts, 0 of 263 species and 2 of 32 saddles came out over 4 kJ/mol lower. The largest fall in a barrier was 41 kJ/mol (13%). The reaction enthalpies moved by a mean of 0.1 kJ/mol (0.04%). That leaves out 1 whose repeat hadn't ended.", "products_less_reactants": {"enthalpy_at_298_K_kJ_per_mol": {"ωB97M-V": 105.4, "PBE0-D3(BJ)": 122.3, "r²SCAN-D4": 121.5, "ωB97M(2)": 105.2, "CCSD(T)": 105.0}, "agreement": "The 5 values agree on its sign. They span 17 kJ/mol, or 16% of ωB97M-V's.", "its_parts_kJ_per_mol": {"ωB97M-V electronic energy": 112.4, "spin–orbit shift": 0.0, "PBE0-D3(BJ) zero-point energy": -8.0, "heating to 298 K": 1.0}, "PBE0-D3(BJ)_entropy_at_298_K_J_per_mol_K": 133, "ωB97M-V_Gibbs_energy_at_1_bar_kJ_per_mol": {"298 K": 66, "500 K": 37, "700 K": 10}, "D3(BJ)_dispersion's_part_of_PBE0's_value_kJ_per_mol": 11.1}, "the_broken_bond_in_PBE0-D3(BJ)": {"ligand": "PMe3", "distances_Å": {"Al–P": 2.445}, "bond_order": 0.65, "relaxed_force_constant_N_per_m": 92, "ligand's_intrinsic_charge_e": 0.41, "ligand's_Bader_charge_e": 0.04, "electronic_energy_to_part_the_unrelaxed_fragments_kJ_per_mol": 154, "their_relaxation_afterwards_kJ_per_mol": {"the rest": -16, "the ligand": -10}}, "ceilings_on_the_rate": {"method": "A rough ceiling, as no path was searched: the equilibrium constant, times the rate at which the two products would rejoin if every collision of hard spheres 5 Å across did so, and at most kT/h. A barrier to rejoining, a change of spin or the need to line up makes the real rate lower, perhaps by powers of ten. It's the forward rate alone, in the high-pressure limit, so a small molecule at a reactor's pressure can be far slower, and a surface far faster. The rates aren't checked against measurements, and an error of 10 kJ/mol changes one 8-fold at 300 °C. The methods share their entropies, whose error can be tenfold too, and isn't in the spread.", "200 °C": {"log10_of_the_rate_per_s": {"ωB97M-V": 5.4, "PBE0-D3(BJ)": 3.5, "r²SCAN-D4": 3.6, "ωB97M(2)": 5.4, "CCSD(T)": 5.4}, "spread_across_methods_in_powers_of_ten": 1.9, "in_ωB97M-V": {"set_by": "the products' parting", "ΔH_kJ_per_mol": 103, "log10_of_the_prefactor_of_exp(−ΔH/RT)_per_s": 16.8}}, "300 °C": {"log10_of_the_rate_per_s": {"ωB97M-V": 7.4, "PBE0-D3(BJ)": 5.8, "r²SCAN-D4": 5.9, "ωB97M(2)": 7.4, "CCSD(T)": 7.4}, "spread_across_methods_in_powers_of_ten": 1.6, "in_ωB97M-V": {"set_by": "the products' parting", "ΔH_kJ_per_mol": 102, "log10_of_the_prefactor_of_exp(−ΔH/RT)_per_s": 16.7}}, "400 °C": {"log10_of_the_rate_per_s": {"ωB97M-V": 8.8, "PBE0-D3(BJ)": 7.5, "r²SCAN-D4": 7.5, "ωB97M(2)": 8.8, "CCSD(T)": 8.8}, "spread_across_methods_in_powers_of_ten": 1.3, "in_ωB97M-V": {"set_by": "the products' parting", "ΔH_kJ_per_mol": 100, "log10_of_the_prefactor_of_exp(−ΔH/RT)_per_s": 16.6}}}, "species": [{"species": "AlH3(PMe3)", "name": "trihydrido(trimethylphosphine)aluminium", "formula": "C3H12AlP", "spin": "singlet", "starts_relaxed": {"by the learned potential": 32, "by DFT, until clearly higher": 2}, "in_PBE0-D3(BJ)": {"bonds_to_the_centre": [{"ligand": "H", "count": 3, "distances_Å": {"Al–H": 1.605}, "bond_order": 0.92, "relaxed_force_constant_N_per_m": 187, "ligand's_intrinsic_charge_e": -0.24}, {"ligand": "PMe3", "count": 1, "distances_Å": {"Al–P": 2.445}, "bond_order": 0.65, "relaxed_force_constant_N_per_m": 92, "ligand's_intrinsic_charge_e": 0.41}], "angles_degrees": {"H–Al–H": [117, 118], "H–Al–P": [99]}, "centre's_charge_e": {"intrinsic": 0.31, "Bader": 2.22}, "dipole_moment_D": 5.96, "highest_filled_level_eV": -7.36, "orbital_gap_eV": 6.85, "zero_point_energy_kJ_per_mol": 351.5, "entropy_at_298_K_J_per_mol_K": 390, "strongest_harmonic_infrared_bands_[cm⁻¹,km/mol]": [[681, 60], [708, 582], [743, 177], [760, 98], [1824, 564]], "atoms_Å": "Al 0.000 0.000 0.000; H -0.041 -1.599 -0.130; H -1.398 0.787 -0.053; H 1.292 0.757 -0.576; C -0.776 -0.565 3.469; P 0.474 0.192 2.391; C 2.035 -0.582 2.902; C 0.605 1.902 2.990; H -0.861 -1.625 3.225; H -1.741 -0.095 3.281; H -0.516 -0.455 4.523; H 2.007 -1.642 2.648; H 2.857 -0.122 2.352; H 2.206 -0.469 3.974; H 1.397 2.412 2.442; H 0.821 1.936 4.059; H -0.333 2.421 2.792"}}, {"species": "AlH3", "name": "aluminium trihydride", "formula": "H3Al", "spin": "singlet", "starts_relaxed": {"by the learned potential": 16, "by DFT, until clearly higher": 3}, "in_PBE0-D3(BJ)": {"bonds_to_the_centre": [{"ligand": "H", "count": 3, "distances_Å": {"Al–H": 1.584}, "bond_order": 0.93, "relaxed_force_constant_N_per_m": 212, "ligand's_intrinsic_charge_e": -0.23}], "angles_degrees": {"H–Al–H": [120]}, "centre's_charge_e": {"intrinsic": 0.7, "Bader": 2.22}, "dipole_moment_D": 0.0, "highest_filled_level_eV": -8.57, "orbital_gap_eV": 6.8, "zero_point_energy_kJ_per_mol": 48.1, "entropy_at_298_K_J_per_mol_K": 208, "strongest_harmonic_infrared_bands_[cm⁻¹,km/mol]": [[702, 324], [785, 414], [1927, 516]], "atoms_Å": "Al 0.000 0.000 0.000; H 0.311 0.949 -1.230; H 1.128 -0.303 1.071; H -1.438 -0.645 0.160"}}, {"species": "PMe3", "name": "trimethylphosphine", "formula": "C3H9P", "smiles": "CP(C)C", "spin": "singlet"}], "run_times": ["search over shapes, conformers and spins, with the learned potential OrbMol-v2, 3 runs (4 to 17 atoms): 11 to 59 s each on 4 vCPUs (AMD EPYC, Intel Xeon).", "PBE0-D3(BJ) relaxations and vibrations, in the DFT code (17 atoms): 108 s on 8 vCPUs (AMD EPYC).", "single points in four functionals, with PBE0's charges and bond orders, in the DFT code (17 atoms): 74 s on 8 vCPUs (AMD EPYC).", "PBE0-D3(BJ) relaxations and vibrations, in the DFT code, 2 runs (4 to 13 atoms): 22 to 23 s each on 4 vCPUs (AMD EPYC).", "single points in four functionals, with PBE0's charges and bond orders, in the DFT code, 2 runs (4 to 13 atoms): 12 to 56 s each on 4 vCPUs (AMD EPYC).", "CCSD(T) in a triple-zeta basis, and MP2 in a quadruple-zeta one, in the DFT code, 2 runs (13 to 17 atoms): 18 to 76 s each on 16 vCPUs (AMD EPYC).", "CCSD(T) in a triple-zeta basis, and MP2 in a quadruple-zeta one, in the DFT code (4 atoms): 5 s on 4 vCPUs (AMD EPYC).", "PBE0-D3(BJ) single points of the two unrelaxed fragments, in the DFT code (13 atoms): 9 s on 4 vCPUs (AMD EPYC)."]}